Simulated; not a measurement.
{"material": "amorphous SiO₂/largely crystalline HfO₂ with an oxide layer of 75% Lu and 25% Be", "family": "dipole layers between amorphous silica and largely crystalline hafnia", "design": {"dopant": "Lu", "codopant": "Be", "share": 25}, "added_cations_1e14_per_cm2": {"Be": 1.81, "Lu": 5.44}, "method": "Learned potentials made this structure. NEP89 quenched the two films, and PET-MAD relaxed them, and then, with every mass set to 25 u, melted the middle of the stack at 5000 K, held it at 3200 K for 4.5 ps, cooled it to 1400 K in 9 ps and then to 100 K, and relaxed it. r²SCAN at 500 eV (PAW, Γ point, dipole correction) then relaxed it for up to 12 steps, towards 0.12 eV/Å. Atoms tagged 0 stayed where the potentials put them, and those tagged 2 moved as one body. The undoped stacks' and crystalline oxides' values were calculated beforehand in the DFT code, with the same PAW files. A threshold shift is the vacuum step of a blank, which is the same stack with a layer of HfO₂, less this stack's.", "check_against_measurements": "This method missed its check: for six elements, differences between mean shifts were 0.32 V off, where 0.25 was allowed and predicting no change gives 0.44. That supports a large change's direction, and not its size. The other quantities are unchecked. No measured shift was compared for Be. No measured shift was compared for Lu.", "limits": "There is no silicon channel, gate metal or fixed charge, and the layer was put at the interface by hand. The potentials have no explicit long-range electrostatics. PET-MAD's energies favour large dipoles more than r²SCAN's do, so it probably exaggerates differences between layers. The slab's free faces can set its gap. The melt's height is fixed by an assumed volume for each oxide, which the added thickness mostly repeats.", "note": "This is one small glass. Its step scatters from glass to glass by 0.6 to 1.2 V, depending on the layer, so only the mean of many is a prediction. A state's shares are as the DFT code divides it among the atoms, and another division would give other shares.", "zero_of_the_shifts": "The blank only adds HfO₂ to HfO₂, which should shift nothing, yet its vacuum step lies 0.26 ± 0.05 V from that of the stack with no layer, for an unknown cause. So the zero of these shifts is unsure by about that much, and those from the blank were mostly more negative than the measured ones. This layer's mean shift is negative from the blank and positive from the stack with no layer, so the calculation doesn't show which way it moves a threshold.", "threshold_shift_of_all_cells_V": {"mean": -0.246, "standard_error": 0.077, "cells": 128, "mean_from_the_stack_with_no_layer": 0.019}, "r2SCAN": {"vacuum_step_hafnia_less_silica_eV": -1.001, "slab_gap_eV": 4.186, "highest_filled_state_shares": {"Si": 0.0, "O": 0.84, "Hf": 0.01, "Be": 0.0, "Lu": 0.15}, "lowest_empty_state_shares": {"Si": 0.0, "O": 0.41, "Hf": 0.58, "Be": 0.0, "Lu": 0.01}, "threshold_shift_V": -0.974, "largest_force_left_eV_per_angstrom": 0.5, "dopants": {"Be": {"effective_coordination_number": 2.95, "oxygen_bond_angstrom": 1.557, "share_of_its_oxygens_on_Si": 0.5, "share_of_its_oxygens_on_Hf": 0.5}, "Lu": {"effective_coordination_number": 5.18, "oxygen_bond_angstrom": 2.192, "share_of_its_oxygens_on_Si": 0.35, "share_of_its_oxygens_on_Hf": 0.57}}, "Si_O_Si_bridges": 43, "oxygens_on_one_Si": 10, "O_O_bonds": 0}, "structure_from_the_learned_potentials": {"cell_angstrom": [10.5, 10.5, 29.0], "elements": "Si Si O O O Si O Si Si O O Si O O Si O O O O O O Si O O Si Si Si Si O O O Si O O O O Si O Si O O O O O Si O O O Si O O Si O Si O O Si O O O Si O Si O O O O O Si O Si O O O O Hf O Hf O Hf O O Hf O Hf Hf O O Hf O O O Hf O Hf O Hf O O O Hf O Hf O Hf Hf O Hf O O O O O O O O O O O O Hf O O O O Hf Hf O O Hf O O O Hf Hf Hf O Hf O O Hf O O O O Be O O Lu Lu Lu O Lu Be O O O O Lu O O O Lu", "tags": "0110110001000111101101101011110110011101111111001001001110100000110001002121111122221222211212122111112211122121112121212212121212222122211122111111111111111111111", "positions_angstrom": [[5.265, 9.789, 6.435], [7.608, 5.713, 9.579], [0.562, 6.621, 13.884], [4.364, 3.748, 6.84], [8.589, 4.888, 10.601], [1.548, 3.199, 12.516], [2.082, 4.79, 7.49], [4.171, 7.804, 8.448], [0.012, 1.104, 7.162], [3.15, 9.693, 12.177], [4.382, 6.175, 8.168], [0.307, 8.926, 6.17], [2.952, 1.602, 7.645], [1.136, 3.148, 14.037], [9.314, 8.769, 11.597], [7.263, 1.865, 10.354], [6.668, 6.719, 13.666], [5.263, 8.869, 7.813], [0.236, 3.393, 11.521], [7.235, 10.055, 14.758], [6.665, 4.502, 8.961], [3.784, 8.344, 11.522], [1.812, 2.934, 9.372], [0.81, 10.486, 6.274], [8.188, 0.433, 13.691], [8.231, 9.89, 6.407], [10.466, 6.927, 12.435], [6.115, 6.702, 12.168], [2.562, 4.462, 12.24], [8.621, 10.013, 12.366], [0.596, 0.721, 8.66], [3.701, 1.272, 15.845], [2.39, 1.84, 12.147], [3.448, 6.298, 5.799], [4.139, 8.991, 5.509], [3.723, 4.221, 18.106], [3.376, 0.732, 11.579], [4.981, 0.9, 11.774], [2.056, 1.378, 8.978], [0.405, 8.516, 12.051], [9.205, 8.517, 9.993], [7.187, 1.551, 13.042], [6.803, 6.673, 10.655], [5.267, 8.216, 12.235], [10.183, 4.603, 10.592], [2.066, 1.568, 16.313], [1.498, 8.148, 5.379], [10.365, 4.466, 8.967], [6.316, 1.856, 11.735], [6.758, 9.815, 5.749], [2.825, 8.132, 7.59], [6.319, 3.126, 9.774], [8.307, 6.558, 8.26], [2.994, 7.885, 5.982], [3.982, 8.21, 9.968], [2.943, 0.546, 10.024], [3.426, 5.729, 12.653], [8.932, 0.849, 6.799], [8.88, 7.339, 12.314], [9.318, 9.075, 5.481], [3.603, 5.219, 7.06], [0.397, 2.699, 7.052], [4.455, 2.186, 7.447], [5.073, 0.924, 6.61], [4.879, 5.666, 11.97], [0.367, 5.935, 11.227], [5.297, 2.321, 8.846], [10.45, 8.149, 7.589], [1.056, 3.74, 8.16], [3.489, 6.215, 14.174], [9.045, 8.014, 8.418], [8.076, 9.159, 7.84], [2.064, 5.6, 23.561], [2.023, 9.752, 19.988], [9.059, 5.6, 23.558], [9.09, 8.453, 18.194], [5.493, 7.564, 16.008], [5.672, 3.297, 18.027], [8.994, 5.232, 15.673], [7.221, 0.652, 19.424], [9.052, 2.79, 23.617], [2.058, 0.349, 23.567], [0.31, 1.641, 23.195], [0.314, 0.388, 21.611], [8.992, 3.196, 18.392], [9.066, 9.479, 22.098], [9.064, 0.351, 23.569], [0.309, 3.114, 21.809], [3.811, 6.89, 23.193], [1.201, 9.914, 14.795], [9.198, 9.466, 16.362], [5.561, 8.04, 23.62], [7.329, 5.935, 19.523], [5.557, 0.349, 23.554], [2.1, 8.275, 18.083], [7.319, 0.382, 21.611], [2.062, 4.227, 22.09], [7.379, 2.058, 17.848], [5.5, 1.774, 19.579], [3.729, 2.509, 14.81], [0.191, 0.421, 16.009], [5.6, 9.765, 19.919], [9.056, 4.225, 22.091], [7.297, 5.636, 21.611], [0.27, 5.881, 19.541], [3.866, 0.497, 19.405], [0.013, 1.933, 17.713], [5.554, 4.23, 22.094], [2.064, 2.792, 23.618], [5.582, 4.439, 19.874], [2.061, 8.042, 23.619], [2.006, 6.984, 19.658], [4.153, 10.328, 15.206], [2.062, 4.292, 16.136], [7.316, 8.36, 21.808], [9.088, 9.74, 19.784], [5.556, 5.598, 23.572], [0.603, 9.814, 17.878], [3.799, 0.38, 21.606], [9.089, 4.473, 19.998], [5.562, 9.471, 22.09], [5.554, 2.79, 23.618], [1.959, 4.433, 19.898], [3.812, 8.356, 21.8], [0.144, 7.161, 17.813], [3.806, 1.64, 23.187], [1.871, 3.266, 17.981], [3.808, 3.104, 21.792], [5.587, 6.936, 19.684], [7.31, 6.889, 23.195], [0.314, 8.36, 21.798], [0.316, 5.637, 21.606], [7.304, 3.11, 21.799], [0.381, 0.588, 19.476], [0.314, 6.894, 23.189], [2.063, 9.478, 22.092], [3.815, 5.633, 21.609], [3.822, 5.716, 19.548], [3.682, 9.568, 17.999], [9.047, 1.748, 19.792], [7.307, 1.643, 23.189], [9.066, 8.04, 23.621], [7.434, 4.562, 18.042], [7.52, 7.211, 17.768], [0.206, 4.499, 17.974], [2.261, 3.033, 15.093], [3.776, 6.919, 17.932], [2.79, 7.176, 12.047], [5.508, 8.867, 14.452], [5.519, 8.354, 18.082], [7.111, 5.919, 15.84], [9.342, 1.041, 14.6], [2.025, 8.202, 14.199], [7.77, 9.96, 16.278], [2.058, 7.446, 16.142], [9.065, 7.03, 19.806], [7.174, 9.869, 17.733], [5.592, 4.506, 16.297], [0.392, 5.748, 15.965], [5.733, 3.344, 11.314], [2.157, 1.714, 19.288], [4.438, 1.633, 17.294], [3.825, 5.667, 16.193]]}, "structure_after_r2SCAN": {"cell_angstrom": [10.5, 10.5, 29.0], "elements": "Si Si O O O Si O Si Si O O Si O O Si O O O O O O Si O O Si Si Si Si O O O Si O O O O Si O Si O O O O O Si O O O Si O O Si O Si O O Si O O O Si O Si O O O O O Si O Si O O O O Hf O Hf O Hf O O Hf O Hf Hf O O Hf O O O Hf O Hf O Hf O O O Hf O Hf O Hf Hf O Hf O O O O O O O O O O O O Hf O O O O Hf Hf O O Hf O O O Hf Hf Hf O Hf O O Hf O O O O Be O O Lu Lu Lu O Lu Be O O O O Lu O O O Lu", "tags": "0110110001000111101101101011110110011101111111001001001110100000110001002121111122221222211212122111112211122121112121212212121212222122211122111111111111111111111", "positions_angstrom": [[5.265, 9.789, 6.435], [7.611, 5.72, 9.52], [0.764, 6.415, 13.733], [4.364, 3.748, 6.84], [8.552, 4.925, 10.587], [1.509, 3.188, 12.272], [2.082, 4.79, 7.49], [4.171, 7.804, 8.448], [0.012, 1.104, 7.162], [3.124, 9.694, 12.098], [4.382, 6.175, 8.168], [0.307, 8.926, 6.17], [2.952, 1.602, 7.645], [1.251, 3.296, 13.859], [9.37, 8.695, 11.577], [7.265, 1.833, 10.342], [6.64, 6.461, 13.379], [5.263, 8.869, 7.813], [0.104, 3.38, 11.463], [7.239, 9.774, 14.744], [6.665, 4.502, 8.961], [3.752, 8.342, 11.516], [1.81, 2.933, 9.369], [0.81, 10.486, 6.274], [8.174, 0.227, 13.718], [8.231, 9.89, 6.407], [10.6, 6.911, 12.374], [6.05, 6.632, 11.917], [2.558, 4.362, 11.823], [8.632, 9.909, 12.352], [0.596, 0.721, 8.66], [3.655, 0.532, 15.466], [2.214, 1.764, 11.962], [3.448, 6.298, 5.799], [4.139, 8.991, 5.509], [3.858, 3.276, 17.999], [3.357, 0.718, 11.537], [4.957, 0.939, 11.734], [2.056, 1.378, 8.978], [0.474, 8.47, 11.89], [9.178, 8.485, 9.981], [7.203, 1.393, 13.065], [6.808, 6.766, 10.483], [5.249, 8.147, 12.185], [10.136, 4.638, 10.559], [2.177, 0.702, 16.266], [1.498, 8.148, 5.379], [10.365, 4.466, 8.967], [6.352, 1.799, 11.746], [6.758, 9.815, 5.749], [2.825, 8.132, 7.59], [6.322, 3.118, 9.795], [8.307, 6.558, 8.26], [2.994, 7.885, 5.982], [3.937, 8.174, 9.964], [2.995, 0.534, 9.959], [3.436, 5.57, 12.38], [8.932, 0.849, 6.799], [8.992, 7.28, 12.347], [9.318, 9.075, 5.481], [3.603, 5.219, 7.06], [0.397, 2.699, 7.052], [4.455, 2.186, 7.447], [5.073, 0.924, 6.61], [4.802, 5.671, 11.532], [0.411, 5.934, 11.115], [5.297, 2.321, 8.846], [10.45, 8.149, 7.589], [1.056, 3.74, 8.16], [3.606, 5.643, 13.97], [9.045, 8.014, 8.418], [8.076, 9.159, 7.84], [2.133, 4.657, 23.406], [2.075, 8.817, 19.843], [9.129, 4.657, 23.402], [9.241, 7.589, 18.027], [5.592, 6.821, 15.881], [5.748, 2.428, 17.623], [9.153, 4.893, 15.306], [7.219, -0.176, 19.267], [9.122, 1.848, 23.462], [2.128, -0.594, 23.412], [0.38, 0.698, 23.04], [0.384, -0.555, 21.456], [9.082, 2.354, 18.249], [9.136, 8.536, 21.942], [9.134, -0.592, 23.413], [0.379, 2.171, 21.653], [3.881, 5.947, 23.038], [0.987, 9.259, 14.568], [9.139, 8.895, 16.347], [5.63, 7.097, 23.465], [7.414, 5.037, 19.376], [5.626, -0.594, 23.398], [2.183, 7.422, 18.03], [7.389, -0.56, 21.456], [2.132, 3.284, 21.934], [7.491, 1.231, 17.674], [5.443, 0.856, 19.184], [3.47, 1.659, 14.311], [0.193, -0.274, 15.947], [5.657, 8.882, 19.831], [9.126, 3.282, 21.936], [7.367, 4.693, 21.456], [0.37, 4.985, 19.357], [3.872, -0.433, 19.363], [0.118, 1.107, 17.65], [5.624, 3.287, 21.938], [2.133, 1.849, 23.462], [5.754, 3.529, 19.688], [2.131, 7.099, 23.464], [2.096, 6.058, 19.545], [3.964, 9.485, 14.888], [2.31, 3.544, 16.027], [7.385, 7.417, 21.653], [9.172, 8.839, 19.613], [5.626, 4.655, 23.416], [0.685, 8.975, 17.729], [3.869, -0.562, 21.45], [9.141, 3.576, 19.844], [5.632, 8.528, 21.935], [5.624, 1.847, 23.462], [2.011, 3.504, 19.719], [3.882, 7.413, 21.645], [0.285, 6.344, 17.674], [3.876, 0.698, 23.032], [1.965, 2.419, 17.804], [3.878, 2.161, 21.637], [5.686, 6.034, 19.578], [7.38, 5.946, 23.04], [0.384, 7.417, 21.643], [0.385, 4.694, 21.451], [7.374, 2.167, 21.643], [0.425, -0.276, 19.337], [0.384, 5.951, 23.034], [2.133, 8.535, 21.936], [3.885, 4.69, 21.454], [3.962, 4.778, 19.395], [3.762, 8.765, 17.855], [9.091, 0.855, 19.638], [7.376, 0.7, 23.034], [9.136, 7.097, 23.465], [7.595, 3.792, 17.734], [7.589, 6.451, 17.674], [0.273, 3.652, 17.736], [2.382, 2.671, 14.724], [3.874, 6.07, 17.855], [2.823, 7.144, 12.12], [5.768, 8.26, 14.408], [5.591, 7.516, 18.011], [7.261, 5.198, 15.872], [9.359, 0.713, 14.692], [2.386, 7.878, 14.338], [7.755, 9.514, 16.267], [2.227, 6.735, 16.064], [9.169, 6.127, 19.632], [7.029, 9.159, 17.593], [5.656, 3.784, 16.054], [0.615, 5.037, 15.487], [5.822, 3.332, 11.374], [2.25, 0.813, 19.118], [4.797, 0.994, 16.535], [3.963, 5.055, 15.979]]}, "run_times": ["melt and quench of 2 cells with the learned potential PET-MAD, 64 runs (163 atoms): 2,660 to 5,688 s each on 4 vCPUs (AMD EPYC, Intel Xeon).", "r²SCAN relaxation, 128 runs (163 atoms): 134 to 571 s each on 16 vCPUs (AMD EPYC, Intel Xeon).", "HSE06 single point, 4 runs (163 atoms): 427 to 854 s each on 16 vCPUs (AMD EPYC, Intel Xeon)."]}